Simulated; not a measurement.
{"formula": "TlMnF4", "space_group": "C2/c", "property": "band gap and magnetic moments under pressure", "method": {"name": "r²SCAN+U (U = 1.7 eV on Mn), from cells of slightly less and more volume with the shape and atoms relaxed, at 0 K", "program": "dft", "known_error": "In our tests of r²SCAN on nine mostly stiff crystals without moments, the gap's dE/d ln V was on average 1.0 eV from the measured one and its dE/dP 7 meV per GPa, though a soft crystal's error per GPa can be many times that, and those tests say nothing of a magnet's slopes."}, "notes": ["The slopes leave out spin–orbit coupling, which can change them.", "The remaining notes are on the crystal's structure and ground state.", "In our tests on five chlorides and bromides, the gap in r²SCAN with a U was up to 1.5 eV too narrow. We have tested no fluoride, whose gap may be several eV too narrow.", "r²SCAN+U can choose the wrong magnetic order, or give one to a crystal that really has none."], "caution": "The crystal's structure or ground state is in some doubt; see the notes after the results.", "structure": {"cell": {"a": 13.368, "b": 5.402, "c": 5.414, "beta": 111.93}, "sites": [["Tl", "4e", 0, 0.229, 0.25], ["Mn", "4c", 0.25, 0.25, 0], ["F", "8f", 0.1098, 0.3537, 0.9089], ["F", "8f", 0.2082, 0.0686, 0.6826]], "relaxed_in": "r²SCAN+U (U = 1.7 eV on Mn)", "starting_structure": "a calculated one from the Materials Project"}, "values": {"gap_slope_with_pressure_meV_per_GPa": -55.0, "gap_slope_with_log_volume_eV": 2.06, "least_direct_gap_slope_with_log_volume_eV": 2.63, "log_moment_slope_with_log_volume": 0.03, "hydrostatic_bulk_modulus_GPa": 37.5}, "ground_state": {"method": "r²SCAN+U", "program": "dft", "energy_above_hull_meV_per_atom": 0, "band_gap_eV": 1.98, "band_gap_with_spin_orbit_eV": 1.98, "magnetic_order": "ferromagnetic", "kind_of_order_is_decided_in_this_method": false}, "notes_on_the_results": {"notes": ["With 2% less and more volume (steps of 0.02 in ln V), and the shape and atoms relaxed, in the same magnetic order, the pressure changes by +0.79 and −0.71 GPa, which is a bulk modulus of 37.5 GPa. Each 1% of volume changes a by 0.16%, b by 0.31% and c by 0.46%, and the angles too.", "The r²SCAN+U gap changes by −41 meV when squeezed and by +41 meV when stretched, so dE/d ln V is 2.06 eV and dE/dP is −55.0 meV per GPa.", "The least direct gap changes by −53 meV when squeezed and by +52 meV when stretched, so its dE/d ln V is 2.63 eV and its dE/dP is −70.2 meV per GPa.", "The integral of the spin density's size, which is 0.69 μB per atom, changes by −0.07% when squeezed and by +0.07% when stretched, so d ln m/d ln V is 0.03. The net moment doesn't change.", "The remaining notes are on the crystal's structure and ground state.", "The magnetic order is undecided, since the lowest states are too close to rank with confidence.", "The gap depends on the order: in r²SCAN+U and on the same k-points, another state, with opposed spins and no net moment, has a gap that is 0.13 eV wider."]}, "run_times": {"this_property": ["r²SCAN+U relaxation in a fixed cell, 9 runs (12 atoms, 200 k-points, spin-polarised): from 15 s (1 step) to 31 s (5 steps) on 16 vCPUs (AMD EPYC), summing to 3.5 min.", "r²SCAN+U single point with band energies, 3 runs (12 atoms, 200 k-points, bands at 67 k-points, spin-polarised): 16 to 18 s each on 16 vCPUs (AMD EPYC), summing to 51 s.", "Together these used 69 vCPU-minutes."]}}